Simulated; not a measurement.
{"formula": "Cs2NaYbCl6", "space_group": "Fm-3m", "property": "refractive index and optical absorption", "method": {"name": "r²SCAN+rVV10 by independent particles, moved to HSE06's gap, without excitons, local fields, phonons or spin–orbit coupling", "program": "dft", "known_error": "We have no test on compounds of ytterbium, and in our tests on 54 other crystals with direct gaps over 1.2 eV, it missed the refractive index measured below the gap by 3% on average."}, "notes": ["Spin–orbit coupling, which is left out, splits a partly filled f shell, and may change the gap and this spectrum markedly.", "The onsets share the error of HSE06's gap. We have no test on such magnets, and in our tests on 44 magnetic insulators of 3d metals HSE06 missed the measured gap by 0.7 eV on average.", "The remaining notes are on the crystal's structure and ground state.", "r²SCAN binds trivalent Yb too weakly, by about 0.6 eV for each Yb atom beyond its usual error, and divalent YbCl₂ by 0.4, in our tests against measurement. It also puts Yb's filled 4f levels too high, which narrows the gap of a compound of divalent Yb or closes it.", "Beside the open 4f shell of trivalent Ce, Eu or Yb, the gap in r²SCAN+rVV10 usually opens at the 4f levels, and was 4 to 8 times too narrow in our tests on five oxides.", "With spin–orbit coupling a gap in r²SCAN+rVV10 is usually too narrow, so it needn't be nearer the real one than the gap without.", "r²SCAN+rVV10 can choose the wrong magnetic order, or give one to a crystal that really has none."], "caution": "Some of these results are doubtful; see the notes after them.", "structure": {"cell": {"a": 10.569}, "sites": [["Cs", "8c", 0.25, 0.25, 0.25], ["Na", "4a", 0, 0, 0], ["Yb", "4b", 0.5, 0.5, 0.5], ["Cl", "24e", 0.2559, 0, 0]], "relaxed_in": "r²SCAN+rVV10", "starting_structure": "a calculated one from the Materials Project"}, "values": {"refractive_index_at_long_wavelengths": 1.62, "electronic_permittivity": 2.64, "refractive_index_at_589_nm": 1.64, "abbe_number": 42, "onset_of_direct_absorption_at_1_per_μm_eV": 3.73, "onset_above_band_gap_eV": 0.03, "onset_of_direct_absorption_at_10_per_μm_eV": 4.22, "direct_absorption_at_589_nm_per_μm": 0, "efficiency_of_an_ideal_solar_cell_0.5_μm_thick_by_direct_absorption_percent": 0.5}, "ground_state": {"method": "r²SCAN+rVV10", "program": "dft", "energy_above_hull_meV_per_atom": 0, "magnetic_order": "antiferromagnetic", "kind_of_order_is_decided_in_this_method": false}, "notes_on_the_results": {"notes": ["The shift to HSE06's gap, of 2.92 eV, is probably set by d or f levels. It would then be false for the other transitions, and this spectrum far from the real one.", "Every transition is moved up by 2.92 eV, which makes the least direct gap 3.70 eV, as in HSE06. That is also its band gap.", "The transition across r²SCAN+rVV10's least direct gap is forbidden or nearly so: its Kane energy 2|p|²/m is under 0.01 eV. No transition at that point up to 3.0 eV higher has a mean Kane energy of 1 eV.", "The polarisations' onsets lie close together: their spread, from where one reaches 1 per μm to where all do, is 0.04 eV.", "Up to 11 eV, the mean ε₂, smoothed, has peaks of 0.58 at 4.2 eV, 0.28 at 5.1 eV, 0.17 at 6.3 eV and 4.2 at 9.8 eV.", "The shift exceeds the gap that it corrects, so the strength of the absorption near the edge is uncertain. Where that absorption is strong, the index is uncertain too, even at long wavelengths. In a magnet one shift for all transitions is crude, and those within an ion's own shell, which colour many such crystals, are missing. Its magnetic order, with its orbitals, has less symmetry than the given structure, and so adds to any difference between polarisations. Domains, or warmth, would average that part out. r²SCAN+rVV10 misplaces the f levels of Yb, so the transitions from or to them are unreliable.", "The order of its spins splits polarisations that the given structure makes alike, so the spread of the onsets is unsure, and the birefringence may owe something to that order.", "The remaining notes are on the crystal's structure and ground state.", "The magnetic order is undecided, since the lowest states are too close to rank with confidence. The spins lie 7.5 Å or more apart and hardly couple, so they would be paramagnetic at all but the lowest temperatures.", "A distortion to a lower symmetry strains the crystal by up to 0.5%, which is averaged out in the structure that is given."]}, "run_times": {"this_property": ["HSE06 single point with band energies (20 atoms, 16 k-points, bands at 2 k-points, spin-polarised): 4.6 min on 16 vCPUs (AMD EPYC).", "r²SCAN+rVV10 single point with independent-particle optics, 2 runs (20 atoms, 64 k-points, spin-polarised): 44 s (1 k-point for the optics, 42 empty bands) and 21 min (114 empty bands) on 16 vCPUs (AMD EPYC).", "Together these used 7.0 vCPU-hours."]}}